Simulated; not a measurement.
{"formula": "C24H32Br2N4O6", "space_group": "P-1", "property": "relaxed structure and formation energy", "method": {"name": "r²SCAN+rVV10", "program": "dft", "known_error": "On molecular and organic crystals with hydrogen in our tests, none with a Hubbard U, it put 14 formation energies 0.1 eV per atom below their measured enthalpies, and made volumes 5% too small, on average. Its competing phases and elements may have used any of our builds. Put on one zero, their energies agreed within 0.13 meV per atom in nine of ten, but about one magnetic run in fifty ended in another state."}, "notes": ["The hull is built from a list of measured and predicted phases of these elements, in the same method. Most of those were relaxed by a learned potential and then loosely by DFT, which in a few left the potential's cell as it was.", "The formation energy leaves out zero-point energy, which matters with so much hydrogen, and in our tests those of compounds rich in N–H bonds lay 0.06 to 0.19 eV per atom below their measured enthalpies.", "The cohesive energy is relative to free atoms, and not to free molecules.", "An organic compound can lie far above the hull and still keep, since its bonds change only over high barriers.", "The groups are judged by their atoms' distances, and leave out bonds to metals.", "A label such as C1 counts that element's sites, in the structure's order.", "The formation energy is relative to graphite, H₂ molecules, O₂ molecules, N₂ molecules and solid Br₂.", "Our list of phases has no other structure of this formula, so none was compared.", "In a crystal of molecules, the gap in r²SCAN+rVV10 was typically 35 to 45% narrower than by G₀W₀ in our tests."], "structure": {"cell": {"a": 5.247, "b": 8.42, "c": 14.782, "alpha": 100.27, "beta": 92.75, "gamma": 103.33}, "sites": [["C", "2i", 0.0038, 0.2998, 0.4446], ["C", "2i", 0.0467, 0.9199, 0.988], ["C", "2i", 0.0819, 0.864, 0.6232], ["C", "2i", 0.0947, 0.0209, 0.387], ["C", "2i", 0.1389, 0.494, 0.213], ["C", "2i", 0.1519, 0.7483, 0.306], ["C", "2i", 0.2412, 0.9038, 0.0634], ["C", "2i", 0.3463, 0.4728, 0.2668], ["C", "2i", 0.3449, 0.7482, 0.0432], ["C", "2i", 0.3637, 0.7357, 0.3636], ["C", "2i", 0.4414, 0.2495, 0.8846], ["C", "2i", 0.4612, 0.5958, 0.3429], ["H", "2i", 0.0072, 0.7204, 0.4848], ["H", "2i", 0.0449, 0.401, 0.1529], ["H", "2i", 0.1184, 0.1296, 0.7297], ["H", "2i", 0.0863, 0.8453, 0.6946], ["H", "2i", 0.1236, 0.1875, 0.024], ["H", "2i", 0.1241, 0.6188, 0.5666], ["H", "2i", 0.1366, 0.9175, 0.9223], ["H", "2i", 0.1512, 0.9085, 0.1288], ["H", "2i", 0.206, 0.3634, 0.4376], ["H", "2i", 0.1897, 0.6345, 0.0399], ["H", "2i", 0.1969, 0.3681, 0.8469], ["H", "2i", 0.2829, 0.928, 0.6138], ["H", "2i", 0.4082, 0.0124, 0.0749], ["H", "2i", 0.3757, 0.4175, 0.6137], ["H", "2i", 0.4243, 0.7326, 0.9757], ["H", "2i", 0.447, 0.8321, 0.423], ["O", "2i", 0.2723, 0.0497, 0.4485], ["O", "2i", 0.3359, 0.3788, 0.8999], ["O", "2i", 0.3704, 0.1358, 0.8175], ["N", "2i", 0.0336, 0.8797, 0.319], ["N", "2i", 0.0442, 0.6292, 0.232], ["Br", "2i", 0.4654, 0.2759, 0.2375]], "relaxed_in": "r²SCAN+rVV10", "before_relaxation": {"source": "a measured one from the Crystallography Open Database", "space_group": "P-1", "cell": {"a": 5.317, "b": 8.655, "c": 14.993, "alpha": 101.97, "beta": 93.04, "gamma": 100.82}, "sites": [["C", "2i", 0.002, 0.3005, 0.4431], ["C", "2i", 0.0489, 0.9217, 0.989], ["C", "2i", 0.0821, 0.8624, 0.6225], ["C", "2i", 0.0955, 0.0243, 0.3864], ["C", "2i", 0.1427, 0.5007, 0.2155], ["C", "2i", 0.1536, 0.7527, 0.3068], ["C", "2i", 0.2424, 0.9087, 0.0644], ["C", "2i", 0.3483, 0.4798, 0.2681], ["C", "2i", 0.3489, 0.7552, 0.0451], ["C", "2i", 0.3627, 0.7397, 0.3634], ["C", "2i", 0.441, 0.2425, 0.883], ["C", "2i", 0.4601, 0.6011, 0.343], ["H", "2i", 0.0002, 0.7134, 0.4937], ["H", "2i", 0.0663, 0.4171, 0.1644], ["H", "2i", 0.071, 0.123, 0.7163], ["H", "2i", 0.0904, 0.8466, 0.686], ["H", "2i", 0.0988, 0.1705, 0.02], ["H", "2i", 0.1161, 0.6293, 0.5674], ["H", "2i", 0.1309, 0.9149, 0.9309], ["H", "2i", 0.1586, 0.9147, 0.1221], ["H", "2i", 0.1766, 0.3496, 0.4328], ["H", "2i", 0.208, 0.6613, 0.0427], ["H", "2i", 0.236, 0.366, 0.8585], ["H", "2i", 0.2572, 0.9121, 0.6109], ["H", "2i", 0.3875, 0.0025, 0.074], ["H", "2i", 0.3974, 0.4113, 0.6201], ["H", "2i", 0.4177, 0.7425, 0.9845], ["H", "2i", 0.4357, 0.8242, 0.4145], ["O", "2i", 0.2716, 0.0526, 0.4463], ["O", "2i", 0.3395, 0.3725, 0.8979], ["O", "2i", 0.3699, 0.1302, 0.8175], ["N", "2i", 0.0356, 0.8843, 0.3198], ["N", "2i", 0.0464, 0.6353, 0.2339], ["Br", "2i", 0.4692, 0.2854, 0.2383]]}}, "values": {"formation_energy_eV_per_atom": -0.285, "energy_above_hull_meV_per_atom": 177, "cohesive_energy_eV_per_atom": 4.68, "band_gap_eV": 3.41, "gap_is_direct": true, "least_direct_gap_eV": 3.41, "density_g_per_cm3": 1.69, "volume_Å3_per_atom": 9.16, "magnetic_order": "none", "covalent_groups_of_non_metals_per_formula_unit": {"C8H9BrN2O": 2, "C8H14O4": 1}, "dimensions_of_bonding": 0, "is_polar": false, "nearest_neighbours_Å": {"H–O": 1.02, "H–N": 1.03, "C–H": 1.08, "C–O": 1.22, "C–N": 1.33, "C–C": 1.38, "C–Br": 1.89}, "neighbours": {"C1": "3 H at 1.09 Å and 1 C at 1.51 Å", "C2, C3, C7 and C9": "2 H at 1.09 to 1.10 Å (105 to 106° apart) and 2 C at 1.51 to 1.53 Å (C–C–C 112 to 115°)", "C4": "1 O at 1.22 Å, 1 N at 1.38 Å and 1 C at 1.51 Å", "C5": "1 H at 1.09 Å, 1 N at 1.33 Å and 1 C at 1.38 Å (N–C–C 122°)", "C6": "2 N at 1.35 and 1.38 Å and 1 C at 1.40 Å", "C8": "2 C at 1.38 and 1.39 Å (119° apart) and 1 Br at 1.89 Å", "C10 and C12": "1 H at 1.08 Å and 2 C at 1.38 to 1.40 Å (C–C–C 118 to 119°)", "C11": "2 O at 1.23 and 1.32 Å (123° apart) and 1 C at 1.51 Å", "H1, H2, H4, H5, H6, H7, H8, H9, H10, H12, H13, H14, H15 and H16": "1 C at 1.08 to 1.10 Å", "H3": "1 N at 1.03 Å, facing 1 O at 1.79 Å (N–H···O 176°)", "H11": "1 O at 1.02 Å, facing 1 N at 1.69 Å (O–H···N 173°)", "O1 and O3": "1 C at 1.22 to 1.23 Å", "O2": "1 H at 1.02 Å and 1 C at 1.32 Å", "N1": "1 H at 1.03 Å and 2 C at 1.38 Å (C–N–C 129°)", "N2": "2 C at 1.33 and 1.35 Å (119° apart)", "Br": "1 C at 1.89 Å"}, "lowest_mixture_of_other_formulas": [{"formula": "C", "share_of_atoms": 0.331}, {"formula": "NH3·H2O", "space_group": "Pbca", "share_of_atoms": 0.206, "formation_energy_eV_per_atom": -0.675}, {"formula": "H2O", "space_group": "R-3", "share_of_atoms": 0.176, "formation_energy_eV_per_atom": -1.067, "structure_is_from": "the Materials Project"}, {"formula": "NH4Br", "space_group": "P-43m", "share_of_atoms": 0.176, "formation_energy_eV_per_atom": -0.6, "structure_is_from": "the Materials Project"}, {"formula": "CH4", "space_group": "I-43m", "share_of_atoms": 0.11, "formation_energy_eV_per_atom": -0.258, "structure_is_from": "the Materials Project"}], "energy_above_that_mixture_meV_per_atom": 177}, "measured": ["Measured at 100 K: a = 5.317 Å, b = 8.655 Å, c = 14.993 Å, α = 101.97°, β = 93.04° and γ = 100.82° (CrystEngComm, 2010; COD 7212759). The relaxed volume is 5.7% smaller. In the measured cell, the relaxed fractional coordinates put every atom but H within 0.08 Å of its measured place, and every H within 0.31 Å. A measured place of H is often rough, above all where it was found with X-rays, which hardly see H and put it too near the atom that it is bonded to."], "notes_on_the_results": {"notes": ["DFT reaches this structure both by itself and after a learned potential has taken the relaxation's first steps. No distortion of lower symmetry was looked for, except any that an order of spins or orbitals brings, so the crystal may be unstable against one.", "Its volume ends 6% smaller than in the measured structure from which it began. The calculation leaves out thermal and zero-point expansion.", "The strongest bonds, judged by their lengths, form separate C₈H₁₄O₄ and C₈H₉ON₂Br groups, and the shortest contact between those is H–N at 1.69 Å. Between atoms other than H it is O–N at 2.70 Å.", "No moments survive from a start with parallel spins.", "The band gap is direct, at the zone-boundary point k = (0.5, −0.5, 0). Here k is in the reciprocal axes of the conventional cell."]}, "run_times": {"relaxation_and_ground_state": ["The learned potential PET-MAD, first guess at the structure, which DFT may not use (68 atoms): 51 s on 4 vCPUs (Intel Xeon).", "r²SCAN+rVV10 single point, 2 runs (68 atoms, spin-polarised): 24 s (16 k-points) and 25 s (20 k-points) on 16 vCPUs (Intel Xeon).", "r²SCAN+rVV10 relaxation, 4 runs (68 atoms): from 17 s (12 k-points, 10 steps) to 47 s (80 k-points, 2 steps) on 16 vCPUs (Intel Xeon), summing to 2.1 min.", "r²SCAN+rVV10 single point with band energies, 2 runs (68 atoms, 20 k-points): 9 s (bands at 7 k-points) and 29 s (bands at 53 k-points) on 16 vCPUs.", "Together these used 61 vCPU-minutes."]}}